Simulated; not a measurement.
{"formula": "Ca3Mg2Ga", "space_group": "Cmmm", "property": "plasma frequency and Fermi velocity", "method": {"name": "r²SCAN", "program": "The DFT code and BoltzTraP2 26.3.1", "known_error": "In our tests on 28 metals, its plasma frequencies missed the measured ones by 13% in the median and were mostly too high, most of all in the magnets Fe and FeSn, at 1.7 and 2.6 times the measured."}, "notes": ["BoltzTraP2 interpolated the bands from 5268 irreducible k-points. The sums over the Fermi surface are at 300 K, without spin–orbit coupling. The plasma frequency is Drude's, unscreened. All electrons are taken to have one mean free path λ, which isn't calculated. Correlations that make electrons heavier are left out."], "values": {"plasma_frequency_eV": 3.64, "rms_fermi_velocity_1e5_m_per_s": 4.9, "resistivity_times_mean_free_path_1e-16_ohm_m2": 19.8, "lowest_plasma_frequency_eV": 3.55, "highest_plasma_frequency_eV": 3.76, "resistivity_times_mean_free_path_along_best_axis_1e-16_ohm_m2": 18.7, "resistivity_times_mean_free_path_along_worst_axis_1e-16_ohm_m2": 21.1}, "structure": {"cell": {"a": 5.363, "b": 16.226, "c": 7.861}, "sites": [["Ca", "4k", 0, 0, 0.2624], ["Ca", "8n", 0, 0.3267, 0.2751], ["Mg", "2b", 0.5, 0, 0], ["Mg", "2c", 0.5, 0, 0.5], ["Mg", "4i", 0, 0.1656, 0], ["Ga", "4j", 0, 0.1552, 0.5]], "relaxed_in": "r²SCAN", "starting_structure": "a calculated one from the Alexandria database"}, "ground_state": {"method": "r²SCAN", "program": "dft", "energy_above_hull_meV_per_atom": 49, "magnetic_order": "none"}, "notes_on_the_results": {"notes": ["The plasma frequency is 3.76 eV along a, 3.60 along b and 3.55 along c, with a root mean square of 3.64. On their own k-mesh, these sums have 0.60 states per eV and atom at the Fermi level.", "The resistivity times λ is 18.7 × 10⁻¹⁶ Ω m² along a, 19.9 along b and 21.1 along c, with a harmonic mean of 19.8."]}, "run_times": {"this_property": ["r²SCAN single point with band energies, 13 runs (12 atoms, 144 k-points): from 16 s (bands at 50 k-points) to 68 s (bands at 1,881 k-points) on 16 vCPUs, summing to 7.1 min.", "BoltzTraP2, band interpolation and Boltzmann transport, 5 runs (12 atoms, 9 bands): from 4 s (50 irreducible k-points) to 29 s (1,881 irreducible k-points) on 4 vCPUs (AMD EPYC), summing to 51 s.", "BoltzTraP2, band interpolation and Boltzmann transport (12 atoms, 9 bands, 5,268 irreducible k-points): 94 s on 32 vCPUs (Intel Xeon).", "Together these used 2.8 vCPU-hours."]}}